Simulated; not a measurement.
{"formula": "Mg4NiIn", "space_group": "Immm", "property": "electric field gradients and quadrupole couplings", "method": {"name": "r²SCAN", "program": "our DFT code", "known_error": "In our tests on 74 crystals, 83 quadrupole couplings of various elements lay typically 10% from the measured ones, and within 25% four times in five, though small ones can be far off."}, "notes": ["The gradients are for atoms at rest. Vzz is the tensor's principal value of largest size. A coupling is the size of eQVzz/h, for the isotope's tabulated quadrupole moment Q (Stone, IAEA, INDC(NDS)-0833, 2021). A site's number counts its element's sites in the structure's order.", "Spin–orbit coupling is left out, which can move the gradients at and beside In. In our tests it moved some heavy elements' by next to nothing, and Bi's in Bi₂Se₃ by over half.", "The gradient at Ni is less sure than the known error says. In our repeats of gradients over 0.3 × 10²¹ V/m² that passed our other checks, our DFT code's and VASP's sizes differed by over a quarter at 17 of 48 sites of Ni and 12 of 44 of Ir, against 4% of all others."], "caution": "Some of these results are doubtful; see the notes after them.", "structure": {"cell": {"a": 5.093, "b": 7.013, "c": 13.54}, "sites": [["Mg", "4g", 0, 0.2921, 0], ["Mg", "4i", 0, 0, 0.1686], ["Mg", "8l", 0, 0.252, 0.3742], ["Ni", "4e", 0.278, 0, 0], ["In", "4j", 0.5, 0, 0.3107]], "relaxed_in": "r²SCAN", "starting_structure": "a calculated one from the Alexandria database"}, "values": {"sites": {"Mg1": {"Vzz_1e21_V_per_m2": -1.2, "asymmetry": 0.01, "isotope": "25Mg", "quadrupole_coupling_size_MHz": 5.75, "highest_NQR_line_MHz": 1.73}, "Mg2": {"Vzz_1e21_V_per_m2": -1.26, "asymmetry": 0.8, "isotope": "25Mg", "quadrupole_coupling_size_MHz": 6.09, "highest_NQR_line_MHz": 1.66}, "Mg3": {"Vzz_1e21_V_per_m2": -1.21, "asymmetry": 0.65, "isotope": "25Mg", "quadrupole_coupling_size_MHz": 5.84, "highest_NQR_line_MHz": 1.64}, "Ni": {"Vzz_1e21_V_per_m2": -2.29, "asymmetry": 0.23, "isotope": "61Ni", "quadrupole_coupling_size_MHz": 8.98, "highest_NQR_line_MHz": 4.53}, "In": {"Vzz_1e21_V_per_m2": -4.16, "asymmetry": 0.91, "Vzz_axis": "along c", "isotope": "115In", "quadrupole_coupling_size_MHz": 77.7, "highest_NQR_line_MHz": 12.0}}}, "ground_state": {"method": "r²SCAN", "program": "our DFT code", "energy_above_hull_meV_per_atom": 0, "magnetic_order": "none"}, "notes_on_the_results": {"notes": ["At In, a coarser mesh of k-points changes the gradient by 7%.", "By Löwdin's projections, In's p orbital along the axis of Vzz holds 1.27 electrons, and the two across it 1.25 each on average. These counts move charge from anions to cations, so they compare only between sites with like neighbours, and to about 0.03 electron. In our tests an imbalance of under 0.2 electron followed the gradient poorly.", "At Mg1, Mg2, Mg3 and Ni, a coarser mesh of k-points may change the gradient by up to a quarter, or by 0.04 × 10²¹ V/m² where it is small.", "Where the asymmetry is near 1, Vzz's sign and axis say little."]}, "run_times": {"this_property": ["Our DFT code, r²SCAN single point with electric field gradients, 2 runs (12 atoms): 13 s (432 k-points) and 20 s (960 k-points) on 16 vCPUs (AMD EPYC).", "Our DFT code, r²SCAN single point (12 atoms, 432 k-points): 16 s on 16 vCPUs (AMD EPYC).", "Together these used 13 vCPU-minutes."]}}